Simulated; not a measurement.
{"formula": "ZrO2", "space_group": "C2/m", "property": "spin–orbit splittings at the band edges", "method": {"name": "r²SCAN with spin–orbit coupling", "program": "dft", "known_error": "In our tests on 11 semiconductors with no atom heavier than tellurium, r²SCAN's split-off energies were typically 5% under the measured ones (in Carrier and Wei, arXiv:cond-mat/0403409), while its gaps are usually too narrow, and its spin splittings have had only one test against measurement (Sakano et al., arXiv:1205.3005)."}, "notes": ["The bands, and so the gap, were made self-consistent with spin–orbit coupling, with no atom moved.", "The crystal has an inversion, which with time reversal keeps every level twofold, so no band's spins are split.", "Coordinates of k are in the reciprocal axes of the conventional cell.", "The remaining notes are on the crystal's structure and ground state.", "The gap in r²SCAN is typically 20 to 30% too narrow, by our tests."], "structure": {"cell": {"a": 6.146, "b": 8.927, "c": 5.739, "beta": 121.58}, "sites": [["Zr", "2a", 0, 0, 0], ["Zr", "4h", 0, 0.1827, 0.5], ["O", "4i", 0.1734, 0, 0.7692], ["O", "8j", 0.2039, 0.1705, 0.2866]], "relaxed_in": "r²SCAN", "starting_structure": "a calculated one from the Alexandria database"}, "values": {"r²SCAN_gap_without_the_coupling_eV": 4.59, "r²SCAN_gap_with_the_coupling_eV": 4.59, "valence_top_at": "Γ", "conduction_bottom_at": "zone-boundary point k = (0, 1, 0)", "valence_spin_splitting_meV": 0, "valence_spin_splitting_coefficient_α_eV_Å": 0, "conduction_spin_splitting_meV": 0, "conduction_spin_splitting_coefficient_α_eV_Å": 0}, "measured": ["Measured on ZrO2 (phase not stated): band gap 5.8 eV (gate oxide).", "Measured on ZrO2 (phase not stated): band gap 5.8 eV (indirect).", "Measured on ZrO2 (phase not stated): band gap 5.7 eV (approximate)."], "ground_state": {"method": "r²SCAN", "program": "dft", "energy_above_hull_meV_per_atom": 128, "magnetic_order": "none"}, "notes_on_the_results": {"notes": ["Without the coupling, neither edge is a threefold level that lies clear of the other bands, so no split-off energy is given.", "The remaining notes are on the crystal's structure and ground state.", "The crystal lies 128 meV per atom above another structure of this formula, a measured one (COD 2300296) in space group P2_1/c."]}, "run_times": {"this_property": ["r²SCAN+SOC single point with band energies (9 atoms, 72 k-points, with a search for the band edges over many further k-points): 16 s on 16 vCPUs (Intel Xeon)."]}}